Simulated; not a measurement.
{"formula": "Zr2Cu", "space_group": "I4/mmm", "property": "dilute substitutional solute", "of": {"solute": "Sb"}, "method": {"name": "r²SCAN supercell, relaxed in a fixed cell and corrected for its strain", "program": "dft", "known_error": "In pure non-magnetic metals, plain r²SCAN missed 22 measured heats of solution by 0.13 eV on average and up to 0.5, 32 changes of volume by 0.6 Å³ and up to 3.8, with transition metals' the worst, and 18 bindings with a vacancy by 0.07 eV and up to 0.2, and all three heats at saturation were 0.3 to 0.7 eV too high; no compound was checked."}, "notes": ["One atom of Sb took the place of one of Cu or Zr in a supercell of 54 atoms that repeats every 9.7 Å, and the atoms were relaxed in the fixed cell. Each of two unlike sites was calculated."], "caution": "Some of these results are doubtful; see the notes after them.", "values": {"replaces": "Cu", "heat_of_solution_from_its_element_eV": -1.11, "chemical_potential_of_the_replaced_atom_for_that_heat_from_its_element_eV": -0.38, "heat_of_solution_at_saturation_eV": 1.3, "change_of_volume_Å3_per_solute_atom": 13.6}, "structure": {"cell": {"a": 3.218, "c": 11.191}, "sites": [["Zr", "4e", 0, 0, 0.3463], ["Cu", "2a", 0, 0, 0]], "relaxed_in": "r²SCAN", "starting_structure": "a measured one from the Crystallography Open Database"}, "ground_state": {"method": "r²SCAN", "program": "dft", "energy_above_hull_meV_per_atom": 0, "magnetic_order": "none"}, "notes_on_the_results": {"notes": ["Its heat of solution on Cu is −1.11 eV, counted from rhombohedral Sb (space group R-3m), so dissolving it gives off heat. That is for the growth of the host that favours the solute most, with a chemical potential, counted from the element at 0 K, of −0.38 eV for Cu, in equilibrium with elemental Zr. The heat would be −0.81 eV on Zr, in the growth that favours each. So those differences needn't be site preferences. The Sb prefers the site of Cu to that of Zr by 0.36 eV where the host is grown poorest in Cu, and the site of Cu to that of Zr by 0.19 eV where it is poorest in Zr. At saturation the heat on Cu is 1.30 eV, with chemical potentials, counted from the elements at 0 K, of −2.30 eV for Sb and −0.27 eV for Cu, in equilibrium with solid Zr₆CuSb₂ (structure by analogy). That heat depends on how stable solid Zr₆CuSb₂ really is, for which only a predicted structure was used. The higher the heat at saturation, the less dissolves.", "With the Sb on Cu, relaxing moves the nearest atoms: 8 Zr by 0.10 Å outwards; 4 Cu by 0.20 Å outwards. The Sb stays on the site, and as nearest neighbours has 8 Zr at 2.95 Å and 4 Cu at 3.41 Å. By the cell's stress and the host's bulk modulus, each atom of Sb would swell the crystal by 13.6 Å³, or 70% of a mean atom's volume. For the fixed cell's strain, 0.04 eV has been taken off its energy there. For a large misfit, larger cells changed the heats by up to 0.2 eV in our three tests, and may change them by more. This state has no moments, and no run started with one on the solute.", "On Zr the Sb would change the volume by −2.3 Å³, and has 4 Cu at 2.93 Å and 9 Zr at 3.07 to 3.47 Å.", "No site between the atoms was calculated. Each cell was relaxed again after the Sb had been pushed 0.3 Å off its place, so that no symmetry could hold it. That gained no more than 0.02 eV. A lower form may still have been missed. Zero-point motion and the entropy of vibrations are left out.", "The remaining notes are on the crystal's structure and ground state.", "Learned potentials relaxed some other structures of this formula and put them higher, and DFT didn't calculate them, so one may still be lower."]}, "run_times": {"this_property": ["Choice of a supercell: 4 s on 16 vCPUs (AMD EPYC).", "r²SCAN single point, 3 runs (3 atoms, 2,700 k-points): 9 to 13 s each on 4 vCPUs (AMD EPYC), summing to 32 s.", "r²SCAN single point, 4 runs (54 atoms): from 27 s (3×3×3 k-mesh, spin-polarised) to 95 s (150 k-points) on 16 vCPUs (AMD EPYC), summing to 4.2 min.", "r²SCAN relaxation in a fixed cell, 6 runs (54 atoms, 3×3×3 k-mesh): from 25 s to 2.2 min (both of those: 5 steps) on 16 vCPUs (AMD EPYC), summing to 5.9 min.", "Together these used 2.7 vCPU-hours.", "Its runs, timed or not, include those on the perfect crystal, but not any shared ones behind its elements' energies and its competing phases."]}}